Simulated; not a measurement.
{"formula": "BaHfN2", "space_group": "I-42d", "property": "lattice thermal conductivity", "of": {"temperature_K": 300}, "method": {"name": "harmonic phonons by finite displacements in r²SCAN", "program": "Our DFT code for the forces and phonopy 4.13 for the interpolation, with our own scripts for the force constants and sums", "known_error": "In our tests of r²SCAN, 11 of 136 crystals with a measured structure had an imaginary mode, and in 7 crystals whose lowest mode was at 20i to 73i cm⁻¹, VASP's lay within 9 cm⁻¹ of it."}, "notes": ["Wavevectors q are in the reciprocal axes of the conventional cell.", "The values leave out spin–orbit coupling.", "The remaining notes are on the crystal's structure and ground state.", "The gap in r²SCAN is typically 20 to 30% too narrow, by our tests."], "caution": "The crystal's structure or ground state is in some doubt; see the notes after the results.", "values": {"conductivity_W_per_m_K": null}, "structure": {"cell": {"a": 5.957, "c": 8.632}, "sites": [["Ba", "4a", 0, 0, 0], ["Hf", "4b", 0, 0, 0.5], ["N", "8d", 0.3466, 0.25, 0.125]], "relaxed_in": "r²SCAN", "starting_structure": "a calculated one from the Alexandria database"}, "ground_state": {"method": "r²SCAN", "program": "our DFT code", "energy_above_hull_meV_per_atom": 68, "magnetic_order": "none"}, "notes_on_the_results": {"notes": ["No conductivity was calculated, since the Boltzmann equation needs every phonon to be real.", "There are imaginary modes at 1 of the 4 wavevectors that were calculated. The lowest calculated mode is 18i cm⁻¹ at the zone-boundary point q = (0, 0, 1). It has 48% of its kinetic energy on Ba, 26% on Hf and 26% on N, and moves the atoms mostly perpendicular to c. N moves furthest. So the crystal would probably distort at 0 K, unless zero-point motion prevents it. Heat can make such a structure stable, which harmonic phonons can't show.", "The remaining notes are on the crystal's structure and ground state.", "The crystal lies 68 meV per atom above another structure of this formula, one from the Materials Project in space group P4/nmm."]}, "run_times": {"this_property": ["Our DFT code, r²SCAN single point, 9 runs (8 atoms, 128 k-points): 15 to 30 s each on 4 vCPUs (Intel Xeon), summing to 4.2 min.", "Our DFT code, r²SCAN single point, 23 runs (16 atoms, 64 k-points): 12 to 22 s each on 16 vCPUs (Intel Xeon), summing to 6.7 min.", "Our DFT code, r²SCAN DFPT permittivity and Born charges with their ground state (8 atoms, 5×5×5 k-mesh, further k-points of its own for the field's response): 11 s on 16 vCPUs (Intel Xeon).", "phonopy, phonon spectrum and thermal properties from given force constants (8 atoms): 3 s on 4 vCPUs (AMD EPYC).", "phonopy, phonon density of states from given force constants (8 atoms): 2 s on 4 vCPUs (AMD EPYC).", "Together these used 2.1 vCPU-hours."]}}